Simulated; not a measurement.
{"formula": "UTeSe", "space_group": "Pnma", "property": "band gap", "method": {"name": "HSE06, without phonons or spin–orbit coupling", "program": "dft", "known_error": "We have no test on such magnets, and in our tests on four magnetic dioxides of actinides HSE06 missed the measured gap by 0.3 eV on average."}, "notes": ["Whether the gap is direct is judged in the zone of the magnetic cell, which is twice as large as the crystal's primitive cell and folds its bands.", "HSE06 with spin–orbit coupling isn't set up here for magnets.", "Spin–orbit coupling, which is left out, splits a partly filled f shell, and may change this gap markedly.", "The remaining notes are on the crystal's structure and ground state.", "A partly filled 5f shell has several states in r²SCAN, and a calculation can end in one that is up to 0.1 eV per atom above the lowest, with another gap and another ranking of the magnetic orders. In our tests, r²SCAN's volumes for metals with moments on uranium ran from 4% too small to 7% too large.", "DFT can miss strong correlation in the 5f bands of uranium, so the real states at the Fermi level may be quite different.", "r²SCAN+rVV10 can give a metal moments that are too large, or that the real one lacks, and can choose the wrong order."], "caution": "Some of these results are doubtful; see the notes after them.", "structure": {"cell": {"a": 7.878, "b": 4.335, "c": 9.234}, "sites": [["U", "4c", 0.2222, 0.25, 0.129], ["Te", "4c", 0.4684, 0.25, 0.8399], ["Se", "4c", 0.3562, 0.25, 0.4307]], "relaxed_in": "r²SCAN+rVV10", "starting_structure": "a calculated one from the Materials Project"}, "values": {"band_gap_eV": 0.17, "gap_type": "direct", "least_direct_gap_eV": 0.17, "band_gap_with_spin_orbit_eV": null}, "ground_state": {"method": "r²SCAN+rVV10", "program": "dft", "energy_above_hull_meV_per_atom": 0, "band_gap_eV": 0.0, "band_gap_with_spin_orbit_eV": 0.0, "magnetic_order": "antiferromagnetic", "kind_of_order_is_decided_in_this_method": false}, "notes_on_the_results": {"notes": ["HSE06's state is the lower of two that were found with the d or f orbitals filled differently, by 16 meV per atom.", "The remaining notes are on the crystal's structure and ground state.", "Learned potentials relaxed some other structures of this formula and put them higher, and DFT didn't calculate them, so one may still be lower.", "The ground state's moments on uranium are the spins alone, without the orbital moments that spin–orbit coupling brings. The real moments on uranium, and their order, may be quite different, and in many such metals they vanish.", "The magnetic order is undecided, since the lowest states are too close to rank with confidence.", "In its magnetic order, a distortion strains the crystal by up to 0.3% and shifts atoms by up to 0.02 Å, which is averaged out in the structure that is given."]}, "run_times": {"this_property": ["HSE06 single point with band energies, 5 runs (24 atoms, 30 k-points, spin-polarised): from 56 min (bands at 8 k-points) to 3.5 h (bands at 17 k-points) on 32 vCPUs (Intel Xeon), summing to 12 h.", "PBEsol+U single point, with its SCF unconverged (24 atoms, 4 k-points, spin-polarised): 2.7 min on 4 vCPUs (AMD EPYC).", "PBEsol+U single point, 2 runs (24 atoms, 4 k-points, spin-polarised): 41 s to 14 min each on 4 vCPUs (AMD EPYC).", "PBEsol+U search for the lowest filling of the orbitals (24 atoms, 4 k-points, spin-polarised, light settings): 13 min on 4 vCPUs (AMD EPYC).", "Together these used 392 vCPU-hours."]}}